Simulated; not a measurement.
{"formula": "SrGa4O7", "space_group": "Pmn2_1", "property": "spontaneous polarisation and its reversal", "method": {"name": "r²SCAN, by the Berry phase along a path from a relaxed non-polar structure, at 0 K", "program": "The DFT code, with our own scripts for that structure, the path, the branch and the barrier", "known_error": "In our tests on 22 ferroelectric phases, the polarisation at 0 K was typically 28% from the one measured at finite temperature and usually too high, by half or more in all five with barriers under 5 meV per atom. At worst it was 6.6 times the measured one in SrBi₂Ta₂O₉ and 3.5 times in Sn₂P₂S₆, or 1.9 and 2.3 times other published values, which we took up only after seeing those misses. No measurement tests the barrier or the field."}, "notes": ["The polarisation is the change from the reference, a non-polar structure halfway to the reversed crystal, on the one branch that the Berry phase follows over 8 points of a path from there to the crystal, which are interpolated and not relaxed. It is the charge that this route carries, and one that moves other atoms, or turns whole molecules, can give another size or the opposite sign.", "The reference was relaxed with its symmetry held, and is given with its own axes, origin and order of sites.", "The shifts of the crystal's sites run from the reference to the crystal, and are measured from the mean of the O atoms.", "The ideal field comes from the path's steepest slope of the energy against the polarisation, with the whole crystal turning over at once. Real crystals switch at far lower fields, by moving the walls between domains, if they don't break down first.", "Of six far references that were found, DFT was given only the two that a learned potential, PET-OMat, chose after relaxing each itself. No value here is the potential's.", "References were sought only in the crystal's primitive cell. An antipolar order that needs a larger cell wasn't tried, and could lie far lower, even below the crystal.", "The remaining notes are on the crystal's structure and ground state.", "The gap in r²SCAN is typically 20 to 30% too narrow, by our tests."], "caution": "Some of these results are doubtful; see the notes after them.", "values": {"spontaneous_polarisation_μC_per_cm2": 84.1, "switching_barrier_upper_bound_meV_per_atom": 42.5, "polar_well_depth_upper_bound_meV_per_atom": -11.4, "ideal_switching_field_upper_bound_MV_per_cm": 19.2, "its_components_along_the_axes_μC_per_cm2": {"c": 84.0}, "quanta_between_branches_μC_per_cm2": {"c": 23.4}, "shifts_along_the_polarisation_Å": {"Sr": 0.82, "Ga1": 0.62, "Ga2": 0.55, "O1": 0.03, "O2": -0.07, "O3": 0.14, "O4": -0.09}, "reference_band_gap_eV": 3.2, "reference_energy_above_the_crystal_meV_per_atom": -11.4, "reference_structure": {"space_group": "Pmmn", "origin_choice": 2, "cell": {"a": 3.926, "b": 13.65, "c": 5.533}, "sites": [["Sr", "2a", 0.25, 0.25, 0.1333], ["Ga", "4e", 0.25, 0.5154, 0.8081], ["Ga", "4e", 0.25, 0.6356, 0.3448], ["O", "2b", 0.25, 0.75, 0.1683], ["O", "4e", 0.25, 0.1113, 0.6857], ["O", "4e", 0.25, 0.511, 0.1571], ["O", "4e", 0.25, 0.6393, 0.6831]]}}, "structure": {"cell": {"a": 13.11, "b": 5.213, "c": 4.961}, "sites": [["Sr", "2a", 0, 0.1319, 0], ["Ga", "4b", 0.1172, 0.6696, 0.4585], ["Ga", "4b", 0.2486, 0.1816, 0.4442], ["O", "2a", 0, 0.8133, 0.3396], ["O", "4b", 0.1253, 0.7394, 0.8201], ["O", "4b", 0.1277, 0.3323, 0.3628], ["O", "4b", 0.2316, 0.8429, 0.317]], "relaxed_in": "r²SCAN", "starting_structure": "a calculated one from the Alexandria database"}, "ground_state": {"method": "r²SCAN", "program": "dft", "energy_above_hull_meV_per_atom": 67, "magnetic_order": "none"}, "notes_on_the_results": {"notes": ["Barrier to reversal: at most 42.5 meV per atom, which is the rise out of the reference, since that lies lower. The crystal needs only 31.1 meV per atom, or less, to fall into it, over a hump at 43% of the way. The points between the two are interpolated and not relaxed, and another route could be easier.", "The path has a gap at every point that was calculated.", "Another reference, in space group I4/mmm, lies 66.6 meV per atom above the crystal. Its unrelaxed path's barrier is 112 meV per atom. It gives the same polarisation.", "The search went on to far references, which take a large shear, or a shift of over 1.2 Å for some atom or 0.56 Å as a root mean square. Their paths' values are printed only for comparison, since a real crystal may well not switch by so long a route.", "A far one, in space group P2/c, lies 145 meV per atom above the crystal. Its unrelaxed path's barrier is 338 meV per atom, and it carries 33.2 μC/cm².", "A far one, in space group P2/m, lies 438 meV per atom above the crystal. Its unrelaxed path's barrier is 667 meV per atom, and it carries 9.7 μC/cm².", "The reference lies below the crystal, so the crystal is at best metastable.", "The remaining notes are on the crystal's structure and ground state.", "Another structure of this formula, a measured one (COD 2002229) in space group C2/c, lies 63 meV per atom below the crystal."]}, "run_times": {"this_property": ["r²SCAN relaxation, 7 runs (24 atoms): from 7 s (32 k-points, 2 steps) to 20 s (30 k-points, 12 steps) on 16 vCPUs (AMD EPYC), summing to 99 s.", "r²SCAN relaxation (24 atoms, 32 k-points, 2 steps): 17 s on 4 vCPUs (AMD EPYC).", "r²SCAN single point, 3 runs: from 13 s (12 atoms, 400 k-points) to 35 s (24 atoms, 120 k-points) on 4 vCPUs (AMD EPYC), summing to 71 s.", "r²SCAN single point, 2 runs (24 atoms): 12 s (96 k-points) and 15 s (144 k-points) on 16 vCPUs (AMD EPYC).", "r²SCAN single point with band energies, 5 runs (24 atoms): from 8 s (40 k-points, bands at 20 k-points) to 18 s (24 k-points, bands at 81 k-points) on 16 vCPUs (AMD EPYC), summing to 67 s.", "r²SCAN single point with band energies, 3 runs: from 7 s (12 atoms, 64 k-points, bands at 7 k-points) to 25 s (24 atoms, 32 k-points, bands at 19 k-points) on 4 vCPUs (AMD EPYC), summing to 45 s.", "r²SCAN single point with Berry-phase polarisation, 28 runs (24 atoms): from 16 s to 39 s (both of those: 72 k-points) on 4 vCPUs (AMD EPYC), summing to 14 min.", "r²SCAN single point with Berry-phase polarisation, 10 runs (24 atoms, 108 k-points): 14 to 22 s each on 16 vCPUs (AMD EPYC), summing to 2.7 min.", "The learned potential PET-OMat, screening of polarisation-switching paths (24 atoms, 6 paths): 65 s on 4 vCPUs (AMD EPYC).", "Together these used 2.7 vCPU-hours."]}}